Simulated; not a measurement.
{"formula": "Ho7FeI12", "space_group": "R-3", "property": "band gap", "method": {"name": "HSE06, without phonons or spin–orbit coupling", "program": "our DFT code", "known_error": "In our tests on 44 magnetic insulators of 3d metals, HSE06 missed the measured gap, mostly an edge of absorption, by 0.7 eV on average, and was usually too wide."}, "notes": ["The least direct gap is taken within one spin.", "Spin–orbit coupling, which is left out, may narrow this gap.", "In our tests on 207 iodides, it took 0.2 eV off the gap in the median, and up to 0.5.", "HSE06's band edges were sought on its k-mesh, at points where the ground state's bands lie at or near their edges, and where its own levels pointed to a narrower gap. So a place that symmetry doesn't fix is usually taken from those bands, and is only rough.", "Real 4f levels can lie within the gap, and absorb light below it.", "HSE06 can hold up moments and open a false gap in a compound that is really a metal, as many with one d electron or a mixed valence are.", "HSE06 with spin–orbit coupling isn't set up here for magnets.", "Coordinates of k are in the reciprocal axes of the conventional cell.", "The remaining notes are on the crystal's structure and ground state.", "Ho is calculated as trivalent, with its 4f electrons held in the core, so their moment and levels are left out. Its PAW file is pslibrary's, regenerated with an added f projector that was set by agreement with VASP.", "r²SCAN+rVV10 can choose the wrong magnetic order, or give one to a crystal that really has none."], "caution": "Some of these results are doubtful; see the notes after them.", "structure": {"cell": {"a": 15.264, "c": 10.596}, "sites": [["Ho", "3a", 0, 0, 0], ["Ho", "18f", 0.0432, 0.1559, 0.3645], ["Fe", "3b", 0, 0, 0.5], ["I", "18f", 0.0168, 0.587, 0.1609], ["I", "18f", 0.0508, 0.1809, 0.8379]], "relaxed_in": "r²SCAN+rVV10", "starting_structure": "a measured one from the Crystallography Open Database"}, "values": {"band_gap_eV": 0.52, "gap_type": "between opposite spins", "valence_top_at": "near k = (0.27, 0.19, 0.03)", "conduction_bottom_at": "zone-boundary point k = (0.5, 0, 0.5)", "least_direct_gap_eV": 0.59, "least_direct_gap_at": "near k = (0.22, 0.22, 0)", "band_gap_with_spin_orbit_eV": null, "sizes_of_the_largest_moments_within_atomic_spheres_μB": {"Fe": 1.39, "Ho": 0.11}}, "ground_state": {"method": "r²SCAN+rVV10", "program": "our DFT code", "energy_above_hull_meV_per_atom": 0, "band_gap_eV": 0.19, "magnetic_order_without_4f_moments": "ferrimagnetic", "kind_of_order_is_decided_in_this_method": false}, "notes_on_the_results": {"notes": ["The valence top is in the minority spin, and the conduction bottom in the other.", "At their nearest, the two edges' k-points lie 0.30 Å⁻¹ apart.", "The moments change markedly in HSE06: one on Fe is 1.39 μB, against 0.52 μB in r²SCAN+rVV10.", "The remaining notes are on the crystal's structure and ground state.", "The magnetic order is undecided, since an order that lay near or below parallel spins in rougher runs has no final run on this structure.", "A distortion to a lower symmetry strains the crystal by up to 0.4% and shifts atoms by up to 0.07 Å, which is averaged out in the structure that is given."]}, "run_times": {"this_property": ["Our DFT code, HSE06 single point with band energies, 2 runs (20 atoms, 12 k-points, spin-polarised): 25 min (bands at 10 k-points) and 32 min (bands at 14 k-points) on 32 vCPUs (AMD EPYC).", "Our DFT code, PBEsol+U single point, 6 runs (20 atoms, 8 k-points, spin-polarised): 82 s to 3.0 min each on 4 vCPUs (AMD EPYC), summing to 13 min.", "Our DFT code, PBEsol+U single point (20 atoms, 8 k-points, spin-polarised): 98 s on 16 vCPUs (AMD EPYC).", "Our DFT code, PBEsol+U search for the lowest filling of the orbitals (20 atoms, 8 k-points, spin-polarised, light settings): 7.0 min on 4 vCPUs (AMD EPYC).", "Our DFT code, HSE06 single point (20 atoms, 12 k-points, spin-polarised): 16 min on 32 vCPUs (AMD EPYC).", "Together these used 41 vCPU-hours."]}}